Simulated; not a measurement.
{"formula": "NaTiO(PO4)", "space_group": "P2_1/c", "property": "band gap under pressure", "method": {"name": "r²SCAN, from cells of slightly less and more volume with the shape and atoms relaxed, at 0 K", "program": "dft", "known_error": "In our tests of r²SCAN on nine mostly stiff crystals without moments, the gap's dE/d ln V was on average 1.0 eV from the measured one and its dE/dP 7 meV per GPa, though a soft crystal's error per GPa can be many times that."}, "notes": ["The remaining notes are on the crystal's structure and ground state.", "In a wide-gap oxide of Ti, V, Nb, Ta, Mo or W, the gap in r²SCAN is typically 0 to 15% below the measured edge of absorption, by our tests."], "caution": "Some of these results are doubtful; see the notes after them.", "values": {"gap_slope_with_pressure_meV_per_GPa": null, "gap_slope_with_log_volume_eV": null, "least_direct_gap_slope_with_log_volume_eV": null, "hydrostatic_bulk_modulus_GPa": 91.7}, "structure": {"cell": {"a": 6.609, "b": 8.505, "c": 7.084, "beta": 115.03}, "sites": [["Na", "4e", 0.249, 0.0799, 0.231], ["Ti", "4e", 0.2518, 0.7433, 0.9851], ["P", "4e", 0.2496, 0.0701, 0.7493], ["O", "4e", 0.0647, 0.1776, 0.5969], ["O", "4e", 0.1582, 0.534, 0.3746], ["O", "4e", 0.2513, 0.681, 0.7509], ["O", "4e", 0.3456, 0.532, 0.1265], ["O", "4e", 0.4297, 0.1811, 0.8998]], "relaxed_in": "r²SCAN", "starting_structure": "a calculated one from the Materials Project"}, "ground_state": {"method": "r²SCAN", "program": "dft", "energy_above_hull_meV_per_atom": 0, "band_gap_eV": 3.61, "magnetic_order": "none"}, "notes_on_the_results": {"notes": ["With 2% less and more volume (steps of 0.02 in ln V), and the shape and atoms relaxed, the pressure changes by +1.93 and −1.74 GPa, which is a bulk modulus of 91.7 GPa. Each 1% of volume changes a by 0.54%, b by 0.14% and c by 0.44%, and the angles too.", "The r²SCAN gap changes by +5 meV when squeezed and by −30 meV when stretched. Those make no single slope. The squeezed side alone gives a dE/d ln V of −0.27 eV and the stretched side −1.52, and neither counts as a result.", "The least direct gap changes by +10 meV when squeezed and by −31 meV when stretched. Those make no single slope. The squeezed side alone gives a dE/d ln V of −0.51 eV and the stretched side −1.53, and neither counts as a result.", "The remaining notes are on the crystal's structure and ground state.", "Learned potentials relaxed some other structures of this formula and put them higher, and DFT didn't calculate them, so one may still be lower."]}, "run_times": {"this_property": ["r²SCAN relaxation in a fixed cell, 7 runs (32 atoms, 120 k-points): from 20 s (2 steps) to 52 s (7 steps) on 16 vCPUs (AMD EPYC), summing to 4.2 min.", "r²SCAN single point with band energies, 3 runs (32 atoms): from 11 s (24 k-points, bands at 37 k-points) to 15 s (32 k-points, bands at 58 k-points) on 16 vCPUs (AMD EPYC), summing to 38 s.", "Together these used 78 vCPU-minutes."]}}